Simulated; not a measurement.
{"formula": "La3CuO6", "space_group": "P2/m", "property": "dielectric response", "method": {"name": "r²SCAN perturbation theory, at 0 K", "program": "dft", "known_error": "In our tests against measurements, in r²SCAN, electronic permittivities over 5, in transition metals' compounds, were typically 16% too high (12 crystals), and static ones under 20 in those compounds were 13% off (10, mostly measured at room temperature)."}, "notes": ["In our tests on crystals that have gaps under 1.5 eV and no Pb or Bi, the electronic permittivity was up to 40% off.", "Our six compounds of Cu had electronic permittivities 15 to 38% too high.", "The indices and the reflectance, at normal incidence, hold well below the gap and above the vibrations, and the polarisability is by Clausius and Mossotti's relation. A single permittivity is a mean over directions, and the single index and the reflectance follow from the mean electronic permittivity. The principal indices are listed lowest first, and the birefringence is their spread.", "Tensors have x along a and y in the plane of a and b, and a Born tensor is that of the atom at its site's listed position, with a row for each direction of the field. An element's sites are numbered in the structure's order.", "The listed frequencies are harmonic, at Γ and transverse, with each degenerate set given once. Stability away from Γ wasn't calculated.", "The remaining notes are on the crystal's structure and ground state.", "In our tests on oxides and fluorides of Cu or Ag that is beyond divalent, the gap in r²SCAN was typically 45 to 65% narrower than HSE06's, which may itself be too wide."], "structure": {"cell": {"a": 3.983, "b": 5.605, "c": 6.849, "beta": 103.64}, "sites": [["La", "1a", 0, 0, 0], ["La", "2n", 0.3857, 0.5, 0.7191], ["Cu", "1c", 0, 0, 0.5], ["O", "2j", 0.5, 0.2546, 0], ["O", "4o", 0.1296, 0.237, 0.3439]], "relaxed_in": "r²SCAN", "starting_structure": "a calculated one, made by putting other elements into a structure from the Materials Project or the Crystallography Open Database and relaxing it with the learned potential PET-OMat"}, "values": {"static_permittivity": 18.4, "electronic_permittivity": 5.31, "ionic_permittivity": 13.1, "refractive_index": 2.3, "principal_refractive_indices": [2.096, 2.325, 2.474], "birefringence": 0.377, "reflectance_below_the_gap": 0.156, "electronic_polarisability_Å3_per_formula_unit": 20.9, "static_permittivity_tensor": [[15.8, 0, 0.2], [0, 18.5, 0], [0.2, 0, 20.9]], "electronic_permittivity_tensor": [[4.92, 0, -0.51], [0, 6.12, 0], [-0.51, 0, 4.88]], "born_charges_e": [{"site": "La1", "mean": 4.11, "tensor": [[4.52, 0, -0.62], [0, 3.42, 0], [-0.02, 0, 4.38]]}, {"site": "La2", "mean": 4.35, "tensor": [[3.88, 0, 0.16], [0, 4.88, 0], [0.19, 0, 4.28]]}, {"site": "Cu", "mean": 1.49, "tensor": [[0.74, 0, -0.57], [0, 2.42, 0], [-0.72, 0, 1.31]]}, {"site": "O1", "mean": -2.81, "tensor": [[-2.47, 0, 0.24], [0, -2.81, 0], [-0.03, 0, -3.14]]}, {"site": "O2", "mean": -2.17, "tensor": [[-2.02, -0.29, 0.1], [-0.37, -2.49, 0.61], [0.11, 0.31, -2.0]]}], "infrared_active_frequencies_cm-1": [119, 123, 145, 151, 165, 203, 284, 286, 308, 326, 385, 394, 449, 534, 605], "permittivity_that_each_adds": [0.0, 0.11, 3.79, 1.39, 1.59, 0.17, 1.95, 1.55, 0.47, 0.6, 0.14, 0.12, 0.73, 0.42, 0.08], "other_optical_frequencies_cm-1": [84, 115, 192, 203, 233, 309, 316, 362, 424, 467, 553, 596], "highest_polar_longitudinal_frequency_cm-1": 635}, "ground_state": {"method": "r²SCAN", "program": "dft", "energy_above_hull_meV_per_atom": 2, "magnetic_order": "none"}, "notes_on_the_results": {"notes": ["Of the 13.1 that the ions add to the mean permittivity, 3.79 comes from the vibration at 145 cm⁻¹ (kinetic energy 39% Cu, 34% O and 27% La), 1.95 from that at 284 cm⁻¹ (82% O and 11% Cu) and 1.59 from that at 165 cm⁻¹ (58% Cu, 24% La and 18% O). The lowest vibration that adds 0.1 or more is at 123 cm⁻¹ (96% La), and adds 0.11. The polar vibrations' mean frequency, weighted by what each adds and taken over inverse squares, is 188 cm⁻¹.", "The lowest optical vibration's kinetic energy is 76% La and 24% O, and the highest one's 79% O and 20% Cu.", "The structure's symmetry forbids piezoelectricity.", "The remaining notes are on the crystal's structure and ground state.", "The crystal's relaxation began in space group P-1 with 10 atoms in the primitive cell, and ended within 0.03 Å of the higher symmetry of space group P2/m."]}, "run_times": {"this_property": ["r²SCAN DFPT Γ-point phonons, permittivity and Born charges with their ground state (10 atoms, 144 k-points, 192-point k-mesh for the field's response in a reduced basis): 9.2 min on 16 vCPUs (AMD EPYC)."]}}